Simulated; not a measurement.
{"formula": "LiV3O3F7", "space_group": "P1", "property": "orbital make-up of the electronic states", "method": {"name": "r²SCAN+U (U = 1 eV on V), with Löwdin's projections of the states", "program": "our DFT code", "known_error": "In our tests on eleven compounds of Cr to Ni, VASP's U, which acts on other orbitals than our DFT code's, gave the d states 1 to 9 points more of the valence edge, in one made the lowest empty state another band's, and moved the d states' centre up by up to 0.4 eV and the anion's p down by up to 0.6 in the five where those were compared, while another choice of orbitals often changes a share by 10 to 60% of itself."}, "notes": ["Our DFT code projects the states on free atoms' orbitals, made orthogonal by Löwdin's method, and our own script averages over energy, so counts and shares are approximate.", "A shell's centre is the mean energy of the middle 80% of its filled states, over all its element's atoms, and its marks are the means around their 10% and 90% points. Its count includes its share of the bonds, so a formally empty shell has one too.", "What a shell has below the lowest energy that is counted, as in the 2s bands of N, O and F, is left out, so its count can be short.", "Energies are from the valence-band top, and states are counted down to −12 eV. A shell may have gaps between its marks, so its centre is a mean and needn't be a level. Weight in a distant band can pull a mark far out, and the centre too.", "The U lowers the filled states of the shell that it acts on and raises the empty ones, so these figures depend on its size.", "The shares of the highest filled and the lowest empty state are means over any states that are degenerate with them. Those within 0.3 eV can differ, since a flatter band nearby can outweigh that state.", "The rest of the states lies in shells that aren't named, such as most elements' outer s, or in no orbital, as between the atoms. Most metals' empty p shells aren't projected on, so their neighbours' counts and shares take in part of that weight.", "The remaining notes are on the crystal's structure and ground state.", "In our tests on five chlorides and bromides, the gap in r²SCAN with a U was up to 1.5 eV too narrow. We have tested no fluoride, whose gap may be several eV too narrow.", "r²SCAN+U can choose the wrong magnetic order, or give one to a crystal that really has none."], "caution": "The crystal's structure or ground state is in some doubt; see the notes after the results.", "values": {"filled_shells": {"V 3d": {"electrons_per_atom": 2.9, "centre_eV": -3.89, "lower_mark_eV": -6.6, "upper_mark_eV": -0.2}, "O 2p": {"electrons_per_atom": 4.7, "centre_eV": -3.97, "lower_mark_eV": -6.0, "upper_mark_eV": -2.7}, "F 2p": {"electrons_per_atom": 5.6, "centre_eV": -4.86, "lower_mark_eV": -6.7, "upper_mark_eV": -3.3}}, "shares_within_0.3_eV_of_the_valence_band_top_percent": {"V 3d": 82, "F 2p": 14, "O 2p": 3, "the rest": 2}, "shares_within_0.3_eV_of_the_conduction_band_bottom_percent": {"V 3d": 75, "O 2p": 16, "F 2p": 7, "the rest": 2}, "shares_of_the_highest_filled_state_percent": {"V 3d": 81, "F 2p": 16, "O 2p": 2, "the rest": 2}, "shares_of_the_lowest_empty_state_percent": {"V 3d": 83, "F 2p": 8, "O 2p": 7, "the rest": 2}, "other_spins_edge_below_the_valence_band_top_eV": 0.27, "other_spins_edge_above_the_conduction_band_bottom_eV": 0.01, "top_and_bottom_have_opposite_spins": false}, "structure": {"cell": {"a": 7.32, "b": 7.229, "c": 8.165, "alpha": 77.55, "beta": 63.25, "gamma": 60.25}, "sites": [["Li", "1a", 0, 0, 0], ["Li", "1a", 0.2341, 0.5664, 0.5082], ["V", "1a", 0.134, 0.08, 0.5227], ["V", "1a", 0.397, 0.1014, 1.0095], ["V", "1a", 0.42, 0.5676, 0.0288], ["V", "1a", 0.6689, 0.0965, 0.4886], ["V", "1a", 0.6701, 0.5612, 0.5033], ["V", "1a", 0.9231, 0.5929, 0.9901], ["O", "1a", 0.0964, 0.6653, 0.9999], ["O", "1a", 0.4429, 0.2879, 0.0422], ["O", "1a", 0.58, 0.3616, 0.4721], ["O", "1a", 0.6655, 0.5118, 0.023], ["O", "1a", 0.9066, 1.0112, 0.5162], ["O", "1a", 0.927, 0.3757, 0.4859], ["F", "1a", -0.0011, 0.1031, 0.7748], ["F", "1a", 0.0434, 0.5329, 0.7444], ["F", "1a", 0.0776, 0.2889, 0.0453], ["F", "1a", 0.232, 0.6162, 0.2763], ["F", "1a", 0.2959, 0.0141, 0.2589], ["F", "1a", 0.3092, 0.8787, -0.0114], ["F", "1a", 0.33, 0.7664, 0.5428], ["F", "1a", 0.3568, 0.1639, 0.487], ["F", "1a", 0.5227, 0.5409, 0.7654], ["F", "1a", 0.4708, 0.13, 0.751], ["F", "1a", 0.7035, 0.8734, 0.9466], ["F", "1a", 0.676, 0.8107, 0.5409], ["F", "1a", 0.7271, 0.6472, 0.2539], ["F", "1a", 0.7872, 0.0383, 0.2475]], "relaxed_in": "r²SCAN+U (U = 1 eV on V)", "starting_structure": "a calculated one from the Materials Project"}, "ground_state": {"method": "r²SCAN+U", "program": "our DFT code", "energy_above_hull_meV_per_atom": 32, "magnetic_order": "ferrimagnetic"}, "notes_on_the_results": {"notes": ["The remaining notes are on the crystal's structure and ground state.", "The crystal's relaxation moved far from the starting structure.", "The electrons with a U may settle in several states, and this is the lowest that a search found in this cell."]}, "run_times": {"this_property": ["Our DFT code, r²SCAN+U single point with density of states (28 atoms, 100 k-points, 800-point k-mesh for the density of states, spin-polarised): 17 min on 16 vCPUs (Intel Xeon)."]}}